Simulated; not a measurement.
{"formula": "C12H18Br4", "space_group": "Cc", "property": "electric field gradients and quadrupole couplings", "method": {"name": "r²SCAN+rVV10", "program": "dft", "known_error": "In our tests on 74 crystals, 83 quadrupole couplings of various elements lay typically 10% from the measured ones, and within 25% four times in five, though small ones can be far off."}, "notes": ["The gradients are for atoms at rest. Vzz is the tensor's principal value of largest size. A coupling is the size of eQVzz/h, for the isotope's tabulated quadrupole moment Q (Stone, IAEA, INDC(NDS)-0833, 2021). A site's number counts its element's sites in the structure's order.", "Our tests had no ²H. Where water or a CH₃, NH₃ or NH₄ group turns, a measured coupling is an average, and can be far smaller.", "The remaining notes are on the crystal's structure and ground state.", "In a crystal of molecules, the gap in r²SCAN+rVV10 was typically 35 to 45% narrower than by G₀W₀ in our tests."], "caution": "Some of these results are doubtful; see the notes after them.", "structure": {"cell": {"a": 6.545, "b": 31.113, "c": 7.548, "beta": 108.2}, "sites": [["C", "4a", 0, 0.0491, 0], ["C", "4a", 0.0085, 0.0815, 0.685], ["C", "4a", 0.1967, 0.1051, 0.2447], ["C", "4a", 0.2086, 0.1086, 0.7373], ["C", "4a", 0.2106, 0.0658, 0.1306], ["C", "4a", 0.2081, 0.1514, 0.7276], ["C", "4a", 0.3346, 0.1904, 0.0943], ["C", "4a", 0.3914, 0.2121, 0.9366], ["C", "4a", 0.3915, 0.4221, 0.3332], ["C", "4a", 0.4026, 0.1796, 0.7861], ["C", "4a", 0.4097, 0.1286, 0.3313], ["C", "4a", 0.4786, 0.1535, 0.1872], ["H", "4a", 0.0342, 0.3948, 0.899], ["H", "4a", 0.021, 0.017, 0.9513], ["H", "4a", 0.0443, 0.2709, 0.4905], ["H", "4a", 0.0487, 0.34, 0.3345], ["H", "4a", 0.0436, 0.0492, 0.6457], ["H", "4a", 0.0539, 0.1681, 0.6786], ["H", "4a", 0.0766, 0.1268, 0.1556], ["H", "4a", 0.1312, 0.0956, 0.3552], ["H", "4a", 0.1702, 0.1782, 0.043], ["H", "4a", 0.2333, 0.4362, 0.2646], ["H", "4a", 0.2682, 0.2361, 0.8747], ["H", "4a", 0.3184, 0.0707, 0.0474], ["H", "4a", 0.3629, 0.0918, 0.784], ["H", "4a", 0.3642, 0.3899, 0.3804], ["H", "4a", 0.3941, 0.1505, 0.4391], ["H", "4a", 0.3921, 0.4044, 0.0615], ["H", "4a", 0.4161, 0.1984, 0.6675], ["H", "4a", 0.4901, 0.132, 0.0766], ["Br", "4a", 0.2785, 0.3263, 0.7948], ["Br", "4a", 0.2901, 0.46, 0.6397], ["Br", "4a", 0.3119, 0.2344, 0.2777], ["Br", "4a", 0.3645, 0.02, 0.3069]], "relaxed_in": "r²SCAN+rVV10", "starting_structure": "a measured one from the Crystallography Open Database"}, "values": {"sites": {"C1": {"Vzz_1e21_V_per_m2": 4.41, "asymmetry": 0.34}, "C2": {"Vzz_1e21_V_per_m2": -0.98, "asymmetry": 0.88}, "C3": {"Vzz_1e21_V_per_m2": 1.05, "asymmetry": 0.82}, "C4": {"Vzz_1e21_V_per_m2": 2.37, "asymmetry": 0.62}, "C5": {"Vzz_1e21_V_per_m2": 4.38, "asymmetry": 0.18}, "C6": {"Vzz_1e21_V_per_m2": 2.71, "asymmetry": 0.54}, "C7": {"Vzz_1e21_V_per_m2": 4.51, "asymmetry": 0.22}, "C8": {"Vzz_1e21_V_per_m2": 1.21, "asymmetry": 0.94}, "C9": {"Vzz_1e21_V_per_m2": 1.03, "asymmetry": 0.96}, "C10": {"Vzz_1e21_V_per_m2": -0.77, "asymmetry": 0.57}, "C11": {"Vzz_1e21_V_per_m2": 1.13, "asymmetry": 0.94}, "C12": {"Vzz_1e21_V_per_m2": 4.37, "asymmetry": 0.22}, "H1": {"Vzz_1e21_V_per_m2": 2.72, "asymmetry": 0.03, "isotope": "2H", "quadrupole_coupling_size_MHz": 0.188, "highest_NQR_line_MHz": 0.143}, "H2": {"Vzz_1e21_V_per_m2": 2.66, "asymmetry": 0.02, "isotope": "2H", "quadrupole_coupling_size_MHz": 0.184, "highest_NQR_line_MHz": 0.138}, "H3": {"Vzz_1e21_V_per_m2": 2.75, "asymmetry": 0.04, "isotope": "2H", "quadrupole_coupling_size_MHz": 0.19, "highest_NQR_line_MHz": 0.144}, "H4": {"Vzz_1e21_V_per_m2": 2.73, "asymmetry": 0.02, "isotope": "2H", "quadrupole_coupling_size_MHz": 0.189, "highest_NQR_line_MHz": 0.142}, "H5": {"Vzz_1e21_V_per_m2": 2.73, "asymmetry": 0.03, "isotope": "2H", "quadrupole_coupling_size_MHz": 0.189, "highest_NQR_line_MHz": 0.143}, "H6": {"Vzz_1e21_V_per_m2": 2.75, "asymmetry": 0.06, "isotope": "2H", "quadrupole_coupling_size_MHz": 0.19, "highest_NQR_line_MHz": 0.145}, "H7": {"Vzz_1e21_V_per_m2": 2.74, "asymmetry": 0.05, "isotope": "2H", "quadrupole_coupling_size_MHz": 0.189, "highest_NQR_line_MHz": 0.144}, "H8": {"Vzz_1e21_V_per_m2": 2.74, "asymmetry": 0.03, "isotope": "2H", "quadrupole_coupling_size_MHz": 0.189, "highest_NQR_line_MHz": 0.143}, "H9": {"Vzz_1e21_V_per_m2": 2.71, "asymmetry": 0.01, "isotope": "2H", "quadrupole_coupling_size_MHz": 0.187, "highest_NQR_line_MHz": 0.141}, "H10": {"Vzz_1e21_V_per_m2": 2.7, "asymmetry": 0.04, "isotope": "2H", "quadrupole_coupling_size_MHz": 0.186, "highest_NQR_line_MHz": 0.141}, "H11": {"Vzz_1e21_V_per_m2": 2.7, "asymmetry": 0.04, "isotope": "2H", "quadrupole_coupling_size_MHz": 0.186, "highest_NQR_line_MHz": 0.141}, "H12": {"Vzz_1e21_V_per_m2": 2.68, "asymmetry": 0.01, "isotope": "2H", "quadrupole_coupling_size_MHz": 0.185, "highest_NQR_line_MHz": 0.139}, "H13": {"Vzz_1e21_V_per_m2": 2.79, "asymmetry": 0.06, "isotope": "2H", "quadrupole_coupling_size_MHz": 0.193, "highest_NQR_line_MHz": 0.147}, "H14": {"Vzz_1e21_V_per_m2": 2.73, "asymmetry": 0.03, "isotope": "2H", "quadrupole_coupling_size_MHz": 0.189, "highest_NQR_line_MHz": 0.143}, "H15": {"Vzz_1e21_V_per_m2": 2.75, "asymmetry": 0.03, "isotope": "2H", "quadrupole_coupling_size_MHz": 0.19, "highest_NQR_line_MHz": 0.144}, "H16": {"Vzz_1e21_V_per_m2": 2.71, "asymmetry": 0.03, "isotope": "2H", "quadrupole_coupling_size_MHz": 0.187, "highest_NQR_line_MHz": 0.142}, "H17": {"Vzz_1e21_V_per_m2": 2.67, "asymmetry": 0.02, "isotope": "2H", "quadrupole_coupling_size_MHz": 0.185, "highest_NQR_line_MHz": 0.139}, "H18": {"Vzz_1e21_V_per_m2": 2.7, "asymmetry": 0.02, "isotope": "2H", "quadrupole_coupling_size_MHz": 0.186, "highest_NQR_line_MHz": 0.141}, "Br1": {"Vzz_1e21_V_per_m2": 71.2, "asymmetry": 0.04, "Vzz_axis": "towards a neighbouring C", "isotope": "79Br", "quadrupole_coupling_size_MHz": 531, "highest_NQR_line_MHz": 266}, "Br2": {"Vzz_1e21_V_per_m2": 69.1, "asymmetry": 0.04, "Vzz_axis": "towards a neighbouring C", "isotope": "79Br", "quadrupole_coupling_size_MHz": 516, "highest_NQR_line_MHz": 258}, "Br3": {"Vzz_1e21_V_per_m2": 70.8, "asymmetry": 0.03, "Vzz_axis": "towards a neighbouring C", "isotope": "79Br", "quadrupole_coupling_size_MHz": 529, "highest_NQR_line_MHz": 264}, "Br4": {"Vzz_1e21_V_per_m2": 70.1, "asymmetry": 0.03, "Vzz_axis": "towards a neighbouring C", "isotope": "79Br", "quadrupole_coupling_size_MHz": 523, "highest_NQR_line_MHz": 262}}}, "ground_state": {"method": "r²SCAN+rVV10", "program": "dft", "energy_above_hull_meV_per_atom": 88, "magnetic_order": "none"}, "notes_on_the_results": {"notes": ["By Löwdin's projections, Br1's p orbital along the axis of Vzz holds 1.24 electrons, and the two across it 1.96 each on average; Br3's p orbital along the axis of Vzz holds 1.25 electrons, and the two across it 1.96 each on average; Br4's p orbital along the axis of Vzz holds 1.25 electrons, and the two across it 1.96 each on average. These counts move charge from anions to cations, so they compare only between sites with like neighbours, and to about 0.03 electron. In our tests such counts followed large changes of a gradient, but not always those of about 10%.", "Where the asymmetry is near 1, Vzz's sign and axis say little."]}, "run_times": {"this_property": ["r²SCAN+rVV10 single point with electric field gradients (68 atoms, 60 k-points): 54 s on 16 vCPUs (Intel Xeon).", "r²SCAN+rVV10 single point (68 atoms, 60 k-points): 31 s on 16 vCPUs (AMD EPYC).", "Together these used 23 vCPU-minutes."]}}